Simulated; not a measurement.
{"formula": "PdAuSn4", "space_group": "P2_1/c", "property": "Mössbauer parameters", "of": {"nucleus": "197Au"}, "method": {"name": "r²SCAN", "program": "dft", "known_error": "Those of linear gold(I) were 11 to 38% too small, and those of square-planar gold(III) up to 1.9 mm/s off, most of all where the measured one is near zero."}, "notes": ["Spin–orbit coupling is left out, which can move the gradients at and beside Au and Sn. In our tests it moved some heavy elements' by next to nothing, and Bi's in Bi₂Se₃ by over half.", "The line was fitted to shifts from −1.47 to +2.45 mm/s, so one outside that range may be further off.", "The remaining notes are on the crystal's structure and ground state.", "r²SCAN puts grey tin, the reference for Sn, about 0.1 eV per atom too far below white tin, the metal (against the real difference in Mehl et al., arXiv:2010.07168). So a metal's formation energy can be about 0.1 eV too high for each Sn atom, as our fit to measured intermetallics also finds, with a wide scatter. That changes its energy above the hull only where elemental Sn is a competing phase."], "caution": "The crystal's structure or ground state is in some doubt; see the notes after the results.", "values": {"sites": {"Au": {"isomer_shift_mm_per_s": null, "quadrupole_splitting_mm_per_s": 1.98, "Vzz_1e21_V_per_m2": 17.9, "asymmetry": 0.5, "Vzz_axis": "at 89° to its shortest bond (to Sn)"}}}, "structure": {"cell": {"a": 5.776, "b": 7.008, "c": 7.027, "beta": 87.92}, "sites": [["Pd", "2a", 0, 0, 0], ["Au", "2d", 0.5, 0, 0.5], ["Sn", "4e", 0.0636, 0.1463, 0.357], ["Sn", "4e", 0.416, 0.6398, 0.3677]], "relaxed_in": "r²SCAN", "starting_structure": "a calculated one from the Alexandria database"}, "ground_state": {"method": "r²SCAN", "program": "dft", "energy_above_hull_meV_per_atom": 66, "magnetic_order": "none"}, "notes_on_the_results": {"notes": ["The parameters are for atoms at rest. Velocities are for the γ ray of 77.3 keV. The splitting has the sign of eQVzz, for the ground level's tabulated quadrupole moment Q of +547 mb (Stone, IAEA, INDC(NDS)-0833, 2021).", "At Au the isomer shift comes out as +3.56 mm/s.", "By Löwdin's projections in the DFT code, Au's d orbitals hold 9.59 electrons, and dxy + dx²−y² − (dxz + dyz)/2 − dz² is −0.08, with z along the axis of Vzz. These counts move charge from anions to cations, so they compare only between sites with like neighbours, and to about 0.03 electron. A positive imbalance makes Vzz more positive, but uneven p orbitals, which aren't counted, often outweigh it.", "The isomer shift is against a source in Pt, from the density at the nucleus by a straight line that is fitted to the measured shifts of 12 sites. It misses those by nearly a fifth of their range, so the shift isn't given as a value.", "The remaining notes are on the crystal's structure and ground state.", "The crystal's relaxation moved far from the starting structure.", "Another structure of this formula, one from Alexandria in space group P4/mmm, lies 32 meV per atom below the crystal."]}, "run_times": {"this_property": ["r²SCAN single point with electric field gradients (12 atoms, 660 k-points): 36 s on 16 vCPUs (Intel Xeon).", "r²SCAN single point with electric field gradients on a coarser k-mesh as a check (12 atoms, 300 k-points): 79 s on 4 vCPUs (Intel Xeon).", "r²SCAN single point (12 atoms, 300 k-points): 38 s on 16 vCPUs (Intel Xeon).", "Together these used 25 vCPU-minutes."]}}